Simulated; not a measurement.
{"series": "Loss of Cl from MCl3(Me-amd) as a radical, in the gas", "what_changes": "the central atom, M", "about": "These values are gathered from the members' own records, and the series may have further members that aren't given here. A pair of members is compared in the methods that have both. The methods disagree on it if two put it in opposite orders, each by more than any stated margin, and it's otherwise too close to tell if one is within that margin. Signs are counted likewise. A percentage is null where the mean size is within the margin. Agreement between methods doesn't show that they're right.", "quantities": [{"quantity": "the reaction's enthalpy at 298 K, in kJ/mol", "methods_and_checks": [{"for": ["TiCl3(Me-amd)", "ZrCl3(Me-amd)", "HfCl3(Me-amd)"], "about": "Single points, in Gaussian bases, on PBE0-D3(BJ) structures, with shared vibrational and spin–orbit terms. CCSD(T) is in a triple-zeta basis, with MP2's correction to quadruple zeta. A member may never have been made. The check that follows covers only the members that are marked as within it. On 30 measured transition metals' bond enthalpies (nearly all to F, Cl or methyl, and none of them to Zr or Hf), ωB97M-V is off by a mean of 18 kJ/mol (4.8%), and passes the marks that were set beforehand."}, {"for": ["SiCl3(Me-amd)", "GeCl3(Me-amd)"], "about": "Single points, in Gaussian bases, on PBE0-D3(BJ) structures, with shared vibrational and spin–orbit terms. CCSD(T) is in a triple-zeta basis, with MP2's correction to quadruple zeta. A member may never have been made. The check that follows covers only the members that are marked as within it. On 36 measured main-group bond enthalpies (nearly all to H, halogens or alkyls, and none of them to Ga or In), ωB97M-V is off by a mean of 10 kJ/mol (3.1%), and passes the marks that were set beforehand."}], "members": [{"member": "TiCl3(Me-amd)", "note": "It's within the check.", "ωB97M-V": 306.7, "PBE0-D3(BJ)": 322.4, "r²SCAN-D4": 358.7, "ωB97M(2)": 332.4, "CCSD(T)": 327.4}, {"member": "ZrCl3(Me-amd)", "ωB97M-V": 460.5, "PBE0-D3(BJ)": 455.8, "r²SCAN-D4": 464.5, "ωB97M(2)": 461.2, "CCSD(T)": 456.4}, {"member": "HfCl3(Me-amd)", "ωB97M-V": 506.4, "PBE0-D3(BJ)": 496.0, "r²SCAN-D4": 499.0, "ωB97M(2)": 503.1, "CCSD(T)": 501.2}, {"member": "SiCl3(Me-amd)", "note": "It's within the check.", "ωB97M-V": 458.8, "PBE0-D3(BJ)": 439.8, "r²SCAN-D4": 435.5, "ωB97M(2)": 454.5, "CCSD(T)": 448.0}, {"member": "GeCl3(Me-amd)", "note": "It's within the check.", "ωB97M-V": 366.2, "PBE0-D3(BJ)": 361.0, "r²SCAN-D4": 356.5, "ωB97M(2)": 372.9, "CCSD(T)": 368.2}], "agreement": {"margin": 4.0, "all methods": {"on_each_member's_sign": {"agree": 5, "disagree": 0}, "on_each_pair's_order": {"agree": 8, "disagree": 0, "too_close_to_tell": 2}}, "PBE0-D3(BJ) against ωB97M-V": {"on_each_member's_sign": {"agree": 5, "disagree": 0}, "on_each_pair's_order": {"agree": 9, "disagree": 0, "too_close_to_tell": 1}, "mean_difference": -4.72, "mean_absolute_difference_as_percent_of_the_mean_size": 2.6, "mean_absolute_difference_in_changes_between_members_as_percent_of_their_mean_size": 15.2}, "r²SCAN-D4 against ωB97M-V": {"on_each_member's_sign": {"agree": 5, "disagree": 0}, "on_each_pair's_order": {"agree": 8, "disagree": 0, "too_close_to_tell": 2}, "mean_difference": 3.12, "mean_absolute_difference_as_percent_of_the_mean_size": 4.6, "mean_absolute_difference_in_changes_between_members_as_percent_of_their_mean_size": 33.3}, "ωB97M(2) against ωB97M-V": {"on_each_member's_sign": {"agree": 5, "disagree": 0}, "on_each_pair's_order": {"agree": 9, "disagree": 0, "too_close_to_tell": 1}, "mean_difference": 5.1, "mean_absolute_difference_as_percent_of_the_mean_size": 1.9, "mean_absolute_difference_in_changes_between_members_as_percent_of_their_mean_size": 14.2}, "CCSD(T) against ωB97M-V": {"on_each_member's_sign": {"agree": 5, "disagree": 0}, "on_each_pair's_order": {"agree": 9, "disagree": 0, "too_close_to_tell": 1}, "mean_difference": 0.52, "mean_absolute_difference_as_percent_of_the_mean_size": 2.0, "mean_absolute_difference_in_changes_between_members_as_percent_of_their_mean_size": 14.2}}}, {"quantity": "the length of the bond that breaks, in Å", "methods_and_checks": ["Relaxed in PBE0-D3(BJ), in the DFT code. On 33 measured gas-phase bond lengths, PBE0-D3(BJ) is off by a mean of 0.009 Å (0.5%), and passes the marks that were set beforehand."], "members": [{"member": "TiCl3(Me-amd)", "PBE0-D3(BJ)": 2.236}, {"member": "ZrCl3(Me-amd)", "PBE0-D3(BJ)": 2.375}, {"member": "HfCl3(Me-amd)", "PBE0-D3(BJ)": 2.366}, {"member": "SiCl3(Me-amd)", "PBE0-D3(BJ)": 2.117}, {"member": "GeCl3(Me-amd)", "PBE0-D3(BJ)": 2.199}]}]}